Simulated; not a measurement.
{"formula": "Be2B", "space_group": "Fm-3m", "property": "optical response and colour of a metal", "method": {"name": "r²SCAN", "program": "dft", "known_error": "In our tests on 21 metals, its reflectance near 633 nm missed the measured one by 4 percentage points in the median, but by 19 to 28 in copper, TiN and AuAl₂, and in an earlier test by 38 in VN."}, "notes": ["The spectrum is that of independent particles, without local fields or spin–orbit coupling. The free electrons' damping isn't calculated, but taken as 0.1 eV. The transitions between bands are smeared by 0.1 eV, and their lifetimes, which would smooth peaks and dips, are left out.", "A reflectance is a flat surface's at normal incidence, and the colour is that of its mirror reflection in daylight. They and ε are means over polarisations. The film is free-standing and has that mean ε, and the sunlight is AM1.5G. The sphere is far smaller than the wavelength, and a value for a range is a mean over photon energy.", "The lowest plasmon is taken as the first energy at which ε₁ rises through zero with an ε₂ under 2, or under 5 if that zero is sharp. The strongest peak of energy loss can lie far higher.", "The remaining notes are on the crystal's structure and ground state.", "A real form can lie above another if it is made at high pressure or temperature. DFT can also misrank two forms, as r²SCAN puts rutile above anatase, and hcp Co above bcc."], "caution": "The crystal's structure or ground state is in some doubt; see the notes after the results.", "values": {"unscreened_plasma_energy_of_free_electrons_eV": 9.21, "lowest_plasmon_eV": 3.89, "interband_onset_eV": null, "width_of_clear_window_above_plasmon_eV": 1.67, "reflectance_percent": {"450 nm": 95, "550 nm": 96, "633 nm": 96, "650 nm": 96}, "permittivity_at_633_nm": {"ε1": -21, "ε2": 2.1}, "interband_ε2": {"0.5 eV": 25, "0.75 eV": 11, "1 eV": 15, "1.25 eV": 11, "1.5 eV": 3.9, "2 eV": 0.89, "3 eV": 0.1, "5 eV": 0.07}, "plasmonic_quality_−ε1/ε2_at_633_nm": 9.9, "colour_CIELAB": {"L*": 98, "a*": 0, "b*": 0, "C*": 0}, "sunlight_absorbed_by_an_opaque_piece_percent": 5, "daylight_through_a_10_nm_film_percent": 50, "absorption_of_a_small_sphere_in_water_um2_per_um3": {"400 to 700 nm": 13, "700 to 1350 nm": 0.68}, "mean_interband_ε2_from_800_to_2500_nm": 12}, "structure": {"cell": {"a": 4.571}, "sites": [["Be", "8c", 0.25, 0.25, 0.25], ["B", "4a", 0, 0, 0]], "relaxed_in": "r²SCAN", "starting_structure": "a measured one from the Crystallography Open Database"}, "ground_state": {"method": "r²SCAN", "program": "dft", "energy_above_hull_meV_per_atom": 106, "magnetic_order": "none"}, "notes_on_the_results": {"notes": ["With the transitions between bands, the lowest plasmon lies at 3.89 eV, where the mean ε₁ rises through zero and ε₂, with the free electrons' part, is 0.21.", "Up to 8 eV, the mean ε₂ of the transitions between bands has a local peak of 23 at 6.9 eV. It is already over 1 at 0.3 eV, the lowest energy that is looked at, so no onset is given. But it falls under 1 higher up. Counting only energies below 5 eV, it stays there longest from 1.96 eV, and that stretch ends at 5.55 eV. It stays under 1 from the plasmon up to 5.55 eV, which is a clear window of 1.67 eV.", "Between 0.5 and 5 eV, a small sphere of it in water absorbs with its most prominent peak at 3.23 eV, where its cross-section for each volume is 1043 μm² per μm³ and ε is −3.5 + 0.33i. The sphere's plasmon needs ε₁ near −3.5 and a small ε₂.", "The remaining notes are on the crystal's structure and ground state.", "Its volume ends 6% smaller than in the measured structure from which it began, which is beyond the usual error.", "Another structure of this formula, one from Alexandria in space group I4/mmm, lies 50 meV per atom below the crystal."]}, "run_times": {"this_property": ["r²SCAN single point with independent-particle optics (3 atoms, 13×13×13 k-mesh, 10 empty bands): 7 s on 4 vCPUs (AMD EPYC)."]}}